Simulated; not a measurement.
{"formula": "InP", "space_group": "F-43m", "property": "Seebeck coefficient against doping and temperature", "of": {"carriers": "holes"}, "method": {"name": "Boltzmann equation at a constant relaxation time, on r²SCAN's bands with spin–orbit coupling and without rVV10", "program": "The DFT code and BoltzTraP2 26.3.1", "known_error": "In our only tests with gaps over 1 eV in r²SCAN, on three oxides and TiCoSb, whose gaps reach 2.2 eV, it fell short of all 14 measured coefficients, typically by a third."}, "notes": ["BoltzTraP2 interpolated the bands from 119 k-points that symmetry leaves distinct, and misses further points near the edges by about 1 meV.", "Each mass is that of one parabolic band with as many holes and the same conductivity or Seebeck coefficient.", "While one sign of carrier conducts, the coefficient depends on how the relaxation time changes with energy, and not on its length. The second set of values has scattering in proportion to the density of states, which in doped crystals missed measurements by more, nearly always falling short, and sometimes had the wrong sign.", "Doping only moves the Fermi level in the static crystal's bands, which is crude at 10²¹ per cm³. Phonon drag and polarons are left out, and whether the crystal can be so doped or so heated isn't calculated."], "caution": "Some of these results are doubtful; see the notes after them.", "structure": {"cell": {"a": 5.886}, "sites": [["In", "4a", 0, 0, 0], ["P", "4c", 0.25, 0.25, 0.25]], "relaxed_in": "r²SCAN+rVV10", "starting_structure": "a measured one from the Crystallography Open Database"}, "values": {"net_doping_per_cm3": [1e+18, 1e+19, 1e+20, 1e+21], "seebeck_coefficient_microvolt_per_K": {"300 K": [514, 320, 155, 46], "600 K": [627, 430, 240, 88], "900 K": [680, 488, 294, 123]}, "seebeck_coefficient_with_scattering_by_density_of_states_microvolt_per_K": {"300 K": [428, 238, 97, 27], "600 K": [550, 354, 177, 56], "900 K": [363, 417, 232, 81]}, "conductivity_over_relaxation_time_1e18_per_ohm_m_s": {"300 K": [0.051, 0.5, 5.0, 51], "600 K": [0.051, 0.51, 5.1, 50], "900 K": [0.051, 0.5, 5.0, 50]}, "undoped_seebeck_coefficient_microvolt_per_K": {"600 K": -606, "900 K": -365}, "undoped_seebeck_coefficient_with_scattering_by_density_of_states_microvolt_per_K": {"600 K": -864, "900 K": -563}, "undoped_conductivity_over_relaxation_time_1e18_per_ohm_m_s": {"600 K": 0.00014, "900 K": 0.0083}, "undoped_carriers_of_each_sign_per_cm3": {"600 K": 430000000000000.0, "900 K": 2.7e+16}, "fermi_level_below_the_valence_band_top_eV": {"300 K": [-0.08, -0.02, 0.06, 0.27], "600 K": [-0.23, -0.11, 0.03, 0.26], "900 K": [-0.4, -0.22, -0.03, 0.24]}, "conductivity_mass_in_electron_masses": {"300 K": [0.56, 0.56, 0.56, 0.55], "600 K": [0.56, 0.56, 0.56, 0.56], "900 K": [0.56, 0.56, 0.56, 0.57]}, "seebeck_mass_in_electron_masses": {"300 K": [1.2, 1.2, 1.4, 1.5], "600 K": [1.4, 1.4, 1.5, 1.5], "900 K": [1.5, 1.5, 1.5, 1.5]}, "highest_power_factor_over_relaxation_time_1e10_W_per_m_K2_s": {"300 K": 14, "600 K": 41, "900 K": 75}, "doping_at_that_power_factor_per_cm3": {"300 K": 3e+20, "600 K": 5e+20, "900 K": 9e+20}, "seebeck_coefficient_at_that_power_factor_microvolt_per_K": {"300 K": 99, "600 K": 124, "900 K": 128}, "with_a_coefficient_of_at_least_100_microvolt_per_K": {"highest_power_factor_over_relaxation_time_1e10_W_per_m_K2_s": {"300 K": 14}, "doping_at_that_power_factor_per_cm3": {"300 K": 3e+20}, "seebeck_coefficient_at_that_power_factor_microvolt_per_K": {"300 K": 101}}, "gap_of_these_bands_eV": 1.06}, "ground_state": {"method": "r²SCAN+rVV10", "program": "dft", "energy_above_hull_meV_per_atom": 0, "magnetic_order": "none"}, "notes_on_the_results": {"notes": ["The bands have a gap of 1.06 eV, against a gap of 1.09 eV without spin–orbit coupling.", "Within 0.3 eV of their top, the valence bands have maxima at Γ (one valley, shared by 2 bands) and at Γ (one valley, 0.09 eV lower).", "The undoped values hang on the gap, and the coefficient above all on the assumption that electrons and holes have the same relaxation time. At 600 and 900 K they hold only for a perfect crystal, since a real one's defects can outnumber so few carriers. At 600 K the coefficient can be tens of μV/K off, since the sums count no state over 18 kT from the Fermi level. At 300 K the gap is too wide for the sums to give them.", "The highest power factor is sought among the dopings of 10¹⁷ to 10²¹ per cm³ that give the coefficient the carriers' own sign, and leave the Fermi level within 0.5 eV of the gap. At 300 K its coefficient is under 100 μV/K in size, so the carriers' own conduction of heat would leave a poor thermoelectric.", "The remaining notes are on the crystal's structure and ground state.", "At its size, the gap in r²SCAN+rVV10 is typically 20 to 40% too narrow, by our tests, and can be under half the real one."]}, "run_times": {"this_property": ["r²SCAN single point, 2 runs (2 atoms): 1 s (6×6×6 k-mesh) and 2 s (9×9×9 k-mesh) on 4 vCPUs (Intel Xeon).", "r²SCAN single point with band energies, 2 runs (2 atoms, 6×6×6 k-mesh): 2 s (bands at 45 k-points) and 3 s (bands at 8 k-points) on 4 vCPUs (Intel Xeon).", "r²SCAN+SOC single point with band energies, 4 runs (2 atoms, 6×6×6 k-mesh): from 5 s (bands at 35 k-points) to 8 s (bands at 10 k-points) on 4 vCPUs, summing to 26 s.", "BoltzTraP2, band interpolation and Boltzmann transport (2 atoms, 8 bands, 119 irreducible k-points): 18 s on 4 vCPUs (AMD EPYC).", "BoltzTraP2, band interpolation and search for valleys (2 atoms, 8 bands, 119 irreducible k-points): 24 s on 4 vCPUs (AMD EPYC).", "Together these used 5.1 vCPU-minutes."]}}